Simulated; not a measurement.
{"material": "amorphous Ti₀.₉Zr₀.₁O₂ on GaP", "family": "amorphous insulators on silicon, germanium and other cubic channels", "design": {"channel": "GaP", "host": "Ti", "guest": "Zr", "share": 0.1, "nitrogen": 0}, "what": "band alignment of amorphous Ti₀.₉Zr₀.₁O₂ and GaP(001), as the mean of 10 stacks", "method": "A stack is periodic, with two abrupt interfaces on GaP(001), and has no native oxide, interlayer or hydrogen. No fixed charge is added. Both of the channel's faces end in Ga. The insulator has just enough extra anions to take the electrons of the faces' cut bonds. The insulator was melted and quenched between the faces by the learned potential PET-MAD, with every mass set to 25 u, under restraints that keep the channel whole, its back bonds free of anions, the anions apart and the film unpolarised. Then r²SCAN relaxed it for up to about eight steps at one k-point, with the channel's inner planes held, and lined up the two sides by the potentials at their atoms. The insulator's edges are medians over 6 cells of the glass alone, which PET-MAD quenched and r²SCAN relaxed. They are from PBE0 with 1/ε∞ of exact exchange, in one snapshot of PET-MAD's zero-point and 300 K vibrations. The channel's edges are HSE06's at r²SCAN's lattice, with the valence edge raised as spin–orbit coupling raises r²SCAN's. The code is our DFT code, but for the channel's lattice and spin–orbit shift and the glass's ε∞, which are VASP's. VASP is version 6.6.1, in our patched build r9 for the channel, and our patched build r10 for the permittivity. Stacks and cells of the glass are tested by their structures, with limits of our own, and those that fail are left out of the means. A stack fails if no chain of bonds leads through its insulator, if it holds a molecule of N₂, or if it partly crystallised. A cell of the glass fails for either of the last two reasons, and also counts as partly crystallised if neighbouring cations' bond-order vectors q₆ overlap by over 0.5 on average. One with a bond between two anions is also run in r²SCAN on 2×2×2 k-points, and fails unless it has a gap of at least 0.5 eV there. Any that fail several tests are counted under only one. The method's own check against measurements was made without these tests. In 2 of the 6 cells of the glass that count, the conduction edge passes over a different number of empty levels in the snapshot than at rest, so its shift with the vibrations is partly a change of level. PET-MAD gives forces in two ways, as the gradient of its energy and by a quicker direct prediction, which needn't agree with it. The glass alone was quenched with the gradient. The stacks, and the glasses in the method's own check against measurements, were quenched with the direct forces. On average, the middles of the stacks' films are 93% as dense as the glass. The optical permittivity is from r²SCAN in VASP.", "check_against_measurements": {"summary": "This method failed its check, against internal photoemission from one group on 12 channels and photoemission from seven groups on silicon. Between channels, a change in the insulator's conduction edge over the channel's valence edge was 0.68 eV off (root mean square), where 0.5 was allowed and predicting no change gives 0.70. A change of insulator was 0.69 eV off for electrons, against 0.64, and 0.87 for holes, against 0.92. Without silica, both were about twice as far off as predicting no change. Against internal photoemission, the conduction edges of insulators other than silica lay 0.5 eV too low on silicon, on average, and 0.5 eV too high on germanium. Barriers for holes were 0.7 eV too high on average, and Al₂O₃'s and HfO₂'s on silicon 0.9 to 2.3 eV too high. Nine of the alloy channels weren't compared, SiGe among them. The channel's gap, which the barrier for electrons subtracts, is unchecked, as are the density, the permittivity and the bonds.", "properties": {}}, "caveats": ["The potential feels no long-range field, and it sets where the ions near the interface end up, and so the interface's dipole. Melting eight pairs again in r²SCAN moved their mean barriers by up to 0.7 eV, and the standard errors leave that out.", "A stack has a gap if r²SCAN gives it over 0.3 eV at its one k-point. The others are averaged in, and the mean is unsound if they are the majority.", "By our own rule, a cell is partly crystallised if its cations' strongest Bragg peak is over half a perfect crystal's. Glassy ones have 0.15 to 0.4 of it, and some lie between.", "The hybrid's gaps of these glasses can miss those of real films by about 2 eV either way. Silica's is 9.9 eV against a measured 8.9 (Afanas'ev and Stesmans, 2000)."], "percent_of_stacks_with_a_gap": 100.0, "channel_gap_ev": 2.237, "values": {"electron_barrier_ev": 0.086, "hole_barrier_ev": 2.273, "insulator_gap_ev": 4.596, "density_g_cm3": 3.494, "optical_permittivity": 4.691}, "standard_errors_of_sampling": {"electron_barrier_ev": 0.087, "hole_barrier_ev": 0.101, "insulator_gap_ev": 0.09, "density_g_cm3": 0.055, "optical_permittivity": 0.083}, "standard_deviation_between_stacks_ev": 0.225, "with_the_glass_edges_from": {"r2scan": {"electron_barrier_ev": -0.646, "hole_barrier_ev": 1.612}, "hse06": {"electron_barrier_ev": -0.098, "hole_barrier_ev": 2.254}, "dielectric_dependent_pbe0_at_rest": {"electron_barrier_ev": 0.134, "hole_barrier_ev": 2.42}}, "tests_of_the_structures": {"stacks": {"calculated": 10, "passed": 10}, "cells_of_the_glass": {"calculated": 6, "passed": 6}}, "definitions": "The barrier for holes is the channel's valence edge less the insulator's, and that for electrons is the insulator's conduction edge less the channel's. By our own rule, the glass's valence edge passes over one filled level for every 20 anions, which in oxides usually puts it 0.2 to 0.7 eV under the highest, and with nitrogen can put it further. Its conduction edge passes over up to as many empty levels that are spread over fewer than ten atoms.", "run_times": ["r²SCAN and HSE06 on the channel's crystal in our DFT code (8 atoms): 15 s on 16 vCPUs (AMD EPYC).", "melt and quench of the insulator on the channel with PET-MAD, 10 runs (220 atoms): 668 to 1,738 s each on 16 vCPUs (AMD EPYC, Intel Xeon).", "r²SCAN relaxation of the stack in our DFT code, 10 runs (220 atoms): 208 to 366 s each on 16 vCPUs (Intel Xeon).", "melt, quench and vibrations of the glass with PET-MAD, on its energy's gradient, 6 runs (102 atoms): 3,658 to 3,861 s each on 4 vCPUs (AMD EPYC).", "r²SCAN relaxation of the glass in our DFT code, 6 runs (102 atoms): 208 to 464 s each on 16 vCPUs (AMD EPYC, Intel Xeon).", "levels of the glass in our DFT code, once with HSE06 and twice with dielectric-dependent PBE0, 6 runs (102 atoms): 257 to 1,268 s each on 16 vCPUs (AMD EPYC, Intel Xeon)."]}